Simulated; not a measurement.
{"material": "amorphous SiO₂/largely crystalline HfO₂ with an oxide layer of 50% Mg and 50% Sr", "family": "dipole layers between amorphous silica and largely crystalline hafnia", "design": {"dopant": "Mg", "codopant": "Sr", "share": 50}, "added_cations_1e14_per_cm2": {"Mg": 3.63, "Sr": 3.63}, "method": "Learned potentials made this structure. NEP89 quenched the two films, and PET-MAD relaxed them, and then, with every mass set to 25 u, melted the middle of the stack at 5000 K, held it at 3200 K for 4.5 ps, cooled it to 1400 K in 9 ps and then to 100 K, and relaxed it. r²SCAN at 500 eV (PAW, Γ point, dipole correction) then relaxed it for up to 12 steps, towards 0.12 eV/Å. Atoms tagged 0 stayed where the potentials put them, and those tagged 2 moved as one body. The undoped stacks' and crystalline oxides' values were calculated beforehand in the DFT code, with the same PAW files. A threshold shift is the vacuum step of a blank, which is the same stack with a layer of HfO₂, less this stack's.", "check_against_measurements": "This method missed its check: for six elements, differences between mean shifts were 0.32 V off, where 0.25 was allowed and predicting no change gives 0.44. That supports a large change's direction, and not its size. The other quantities are unchecked. Measured with Sr alone, in other stacks: the most negative of five caps of unknown dose (Kirsch et al., Applied Physics Letters, 2008), whose shifts were 0.25 to 0.6 V in size (Sivasubramani et al., VLSI Symposium 2007).", "limits": "There is no silicon channel, gate metal or fixed charge, and the layer was put at the interface by hand. The potentials have no explicit long-range electrostatics. PET-MAD's energies favour large dipoles more than r²SCAN's do, so it probably exaggerates differences between layers. The slab's free faces can set its gap. The melt's height is fixed by an assumed volume for each oxide, which the added thickness mostly repeats.", "note": "This is one small glass. Its step scatters from glass to glass by 0.6 to 1.2 V, depending on the layer, so only the mean of many is a prediction. A state's shares are as the DFT code divides it among the atoms, and another division would give other shares.", "zero_of_the_shifts": "The blank only adds HfO₂ to HfO₂, which should shift nothing, yet its vacuum step lies 0.26 ± 0.05 V from that of the stack with no layer, for an unknown cause. So the zero of these shifts is unsure by about that much, and those from the blank were mostly more negative than the measured ones.", "threshold_shift_of_all_cells_V": {"mean": -0.717, "standard_error": 0.08, "cells": 128, "mean_from_the_stack_with_no_layer": -0.452}, "r2SCAN": {"vacuum_step_hafnia_less_silica_eV": -1.155, "slab_gap_eV": 4.419, "highest_filled_state_shares": {"Si": 0.0, "O": 0.94, "Hf": 0.04, "Sr": 0.01, "Mg": 0.01}, "lowest_empty_state_shares": {"Si": 0.02, "O": 0.5, "Hf": 0.41, "Sr": 0.04, "Mg": 0.03}, "threshold_shift_V": -0.353, "largest_force_left_eV_per_angstrom": 0.098, "dopants": {"Mg": {"effective_coordination_number": 3.87, "oxygen_bond_angstrom": 1.975, "share_of_its_oxygens_on_Si": 0.92, "share_of_its_oxygens_on_Hf": 0.15}, "Sr": {"effective_coordination_number": 5.25, "oxygen_bond_angstrom": 2.534, "share_of_its_oxygens_on_Si": 0.6, "share_of_its_oxygens_on_Hf": 0.52}}, "Si_O_Si_bridges": 40, "oxygens_on_one_Si": 16, "O_O_bonds": 0}, "structure_from_the_learned_potentials": {"cell_angstrom": [10.5, 10.5, 29.0], "elements": "Si O O O O O O Si O Si O O Si O Si Si O O O O O O O Si O Si Si Si O Si O O Si O Si O O O Si Si O O O O O O Si Si O O O O O O Si Si O O O O O Si Si O O O O Si O Si O Si O Hf Hf O Hf Hf Hf O O Hf Hf O O Hf Hf O Hf O O O O O O O Hf O Hf Hf O O O Hf O O O O O O Hf O O Hf O O O Hf O O O Hf O O O Hf O Hf O O O O O O O Hf Hf O Hf Hf O O O O Sr Mg Sr Sr Mg O Sr O O O Mg Mg O O O O", "tags": "0001010101010001011001101010100111000001011010011110001100101100101111101222212122212212112121222111122122112211111112222221122111212121122121111111111111111111", "positions_angstrom": [[4.192, 7.309, 6.469], [10.113, 2.678, 7.145], [5.676, 0.878, 5.347], [4.175, 4.655, 12.333], [7.445, 2.252, 6.852], [3.084, 9.219, 12.185], [2.158, 2.069, 6.624], [4.689, 8.871, 12.082], [2.629, 6.923, 6.242], [0.925, 2.998, 14.729], [1.363, 6.406, 8.57], [2.388, 5.256, 10.686], [7.486, 5.762, 8.803], [6.693, 7.176, 8.69], [5.198, 10.013, 6.166], [8.266, 0.307, 10.01], [8.448, 8.192, 6.602], [7.622, 5.152, 10.252], [7.644, 6.441, 12.99], [10.499, 6.681, 6.202], [5.989, 3.708, 5.479], [5.897, 1.9, 17.702], [8.503, 8.993, 13.398], [3.377, 1.341, 7.419], [2.366, 3.212, 14.005], [1.363, 6.176, 6.942], [8.634, 2.245, 14.065], [5.959, 2.256, 6.229], [5.548, 10.124, 12.587], [1.162, 3.162, 7.305], [6.44, 9.789, 7.187], [1.912, 7.056, 13.414], [1.169, 6.178, 10.161], [9.257, 7.977, 11.099], [8.837, 1.728, 7.45], [5.156, 6.067, 6.11], [8.263, 9.516, 9.006], [6.666, 4.734, 7.849], [5.213, 7.354, 9.307], [1.817, 8.198, 12.253], [4.788, 8.552, 5.563], [3.97, 3.295, 10.114], [4.813, 5.899, 9.947], [4.737, 2.256, 7.329], [7.729, 1.08, 13.332], [1.644, 3.34, 8.861], [6.424, 5.077, 6.255], [6.404, 0.995, 12.367], [8.438, 3.567, 13.176], [10.318, 2.068, 13.888], [4.89, 7.752, 13.227], [8.926, 6.031, 8.12], [8.643, 1.626, 9.057], [3.774, 10.405, 6.835], [5.043, 7.485, 14.853], [7.959, 7.579, 14.038], [4.245, 7.67, 8.067], [7.83, 5.786, 5.755], [5.08, 8.403, 10.563], [1.404, 4.589, 6.619], [1.514, 7.653, 10.787], [9.492, 9.157, 12.076], [8.938, 6.659, 6.609], [8.978, 0.225, 6.837], [0.51, 9.088, 12.831], [2.813, 1.052, 8.916], [10.401, 5.42, 10.764], [2.593, 2.411, 9.834], [1.97, 2.161, 11.275], [3.924, 4.831, 10.737], [6.7, 7.746, 15.097], [8.029, 9.513, 7.395], [6.081, 4.293, 18.063], [9.639, 1.519, 23.226], [4.391, 9.352, 22.125], [0.892, 7.913, 23.65], [6.14, 1.517, 23.227], [0.937, 8.278, 18.165], [9.639, 6.768, 23.225], [4.34, 9.585, 19.922], [2.641, 8.236, 21.833], [7.889, 9.355, 22.128], [2.641, 6.765, 23.222], [4.351, 4.587, 19.986], [0.887, 5.473, 23.592], [0.89, 4.102, 22.124], [9.619, 5.537, 19.46], [7.885, 5.475, 23.599], [2.451, 5.642, 19.55], [0.739, 1.526, 19.319], [7.891, 2.667, 23.652], [9.702, 3.983, 17.778], [6.14, 2.988, 21.837], [2.596, 9.699, 17.993], [7.891, 7.916, 23.653], [4.39, 7.914, 23.651], [7.889, 4.105, 22.127], [1.153, 8.58, 16.179], [9.496, 5.377, 16.11], [6.235, 0.501, 19.361], [0.745, 6.793, 19.738], [2.64, 2.985, 21.832], [4.388, 2.664, 23.651], [4.417, 3.101, 18.471], [7.885, 0.226, 23.601], [9.628, 0.266, 21.642], [8.216, 2.247, 15.64], [5.973, 9.762, 17.878], [0.893, 2.664, 23.65], [2.636, 0.261, 21.64], [2.681, 0.46, 19.546], [2.82, 7.174, 18.357], [7.698, 4.762, 16.125], [6.375, 5.602, 19.557], [5.583, 7.052, 18.465], [0.411, 4.521, 15.014], [7.96, 4.264, 19.994], [0.891, 9.352, 22.124], [9.639, 8.24, 21.837], [6.135, 0.265, 21.641], [0.887, 0.223, 23.594], [4.39, 4.103, 22.124], [2.637, 5.511, 21.64], [8.164, 1.543, 18.818], [2.664, 4.315, 17.992], [6.14, 6.765, 23.226], [6.134, 5.514, 21.639], [4.375, 8.512, 18.016], [0.893, 4.238, 19.902], [0.971, 9.577, 20.0], [4.391, 0.222, 23.596], [9.24, 7.122, 14.99], [6.141, 8.238, 21.838], [4.494, 1.688, 19.885], [9.628, 5.515, 21.64], [7.612, 3.019, 17.414], [1.107, 2.996, 18.055], [9.64, 2.989, 21.837], [2.64, 1.516, 23.224], [9.586, 0.228, 19.516], [4.39, 5.472, 23.595], [9.787, 9.491, 18.019], [8.037, 6.742, 19.442], [7.821, 9.748, 20.016], [2.438, 0.06, 15.84], [0.502, 7.893, 14.588], [7.79, 8.21, 17.563], [6.31, 4.533, 13.696], [3.519, 2.689, 12.475], [1.022, 2.223, 16.156], [10.021, 3.086, 11.23], [6.943, 0.798, 10.805], [4.557, 5.953, 14.956], [9.998, 6.614, 17.593], [3.021, 5.411, 13.813], [8.706, 6.204, 11.373], [5.407, 2.204, 12.679], [2.882, 1.801, 17.934], [9.38, 0.082, 11.213], [4.31, 8.504, 15.894]]}, "structure_after_r2SCAN": {"cell_angstrom": [10.5, 10.5, 29.0], "elements": "Si O O O O O O Si O Si O O Si O Si Si O O O O O O O Si O Si Si Si O Si O O Si O Si O O O Si Si O O O O O O Si Si O O O O O O Si Si O O O O O Si Si O O O O Si O Si O Si O Hf Hf O Hf Hf Hf O O Hf Hf O O Hf Hf O Hf O O O O O O O Hf O Hf Hf O O O Hf O O O O O O Hf O O Hf O O O Hf O O O Hf O O O Hf O Hf O O O O O O O Hf Hf O Hf Hf O O O O Sr Mg Sr Sr Mg O Sr O O O Mg Mg O O O O", "tags": "0001010101010001011001101010100111000001011010011110001100101100101111101222212122212212112121222111122122112211111112222221122111212121122121111111111111111111", "positions_angstrom": [[4.192, 7.309, 6.469], [10.113, 2.678, 7.145], [5.676, 0.878, 5.347], [4.294, 4.622, 12.274], [7.445, 2.252, 6.852], [3.219, 9.251, 12.188], [2.158, 2.069, 6.624], [4.813, 8.873, 12.047], [2.629, 6.923, 6.242], [1.12, 2.977, 14.53], [1.363, 6.406, 8.57], [2.452, 5.223, 10.668], [7.486, 5.762, 8.803], [6.693, 7.176, 8.69], [5.198, 10.013, 6.166], [8.306, 0.303, 9.996], [8.448, 8.192, 6.602], [7.662, 5.14, 10.24], [7.786, 6.423, 12.887], [10.499, 6.681, 6.202], [5.989, 3.708, 5.479], [6.22, 1.943, 17.464], [8.611, 8.992, 13.248], [3.377, 1.341, 7.419], [2.604, 3.143, 13.913], [1.363, 6.176, 6.942], [8.833, 2.232, 13.929], [5.959, 2.256, 6.229], [5.682, 10.083, 12.632], [1.162, 3.162, 7.305], [6.44, 9.789, 7.187], [2.046, 7.055, 13.313], [1.259, 6.184, 10.158], [9.406, 7.98, 10.968], [8.837, 1.728, 7.45], [5.156, 6.067, 6.11], [8.263, 9.516, 9.006], [6.666, 4.734, 7.849], [5.213, 7.354, 9.307], [1.963, 8.213, 12.177], [4.788, 8.552, 5.563], [4.021, 3.278, 10.063], [4.851, 5.905, 9.936], [4.737, 2.256, 7.329], [7.882, 1.046, 13.299], [1.644, 3.34, 8.861], [6.424, 5.077, 6.255], [6.531, 0.955, 12.384], [8.568, 3.521, 13.015], [10.51, 2.075, 13.674], [5.038, 7.665, 13.082], [8.926, 6.031, 8.12], [8.643, 1.626, 9.057], [3.774, 10.405, 6.835], [5.211, 7.45, 14.712], [8.11, 7.576, 13.908], [4.245, 7.67, 8.067], [7.83, 5.786, 5.755], [5.138, 8.453, 10.51], [1.404, 4.589, 6.619], [1.7, 7.666, 10.708], [9.623, 9.157, 11.953], [8.938, 6.659, 6.609], [8.978, 0.225, 6.837], [0.639, 9.1, 12.706], [2.813, 1.052, 8.916], [10.499, 5.438, 10.776], [2.621, 2.416, 9.818], [2.034, 2.167, 11.265], [3.988, 4.81, 10.702], [6.857, 7.73, 14.96], [8.029, 9.513, 7.395], [6.358, 4.35, 17.794], [9.965, 1.551, 22.938], [4.717, 9.384, 21.837], [1.219, 7.946, 23.361], [6.466, 1.549, 22.938], [1.258, 8.319, 17.909], [9.965, 6.8, 22.937], [4.663, 9.623, 19.649], [2.967, 8.268, 21.544], [8.215, 9.387, 21.84], [2.967, 6.797, 22.934], [4.664, 4.621, 19.707], [1.213, 5.505, 23.303], [1.216, 4.134, 21.835], [9.947, 5.588, 19.182], [8.211, 5.507, 23.31], [2.774, 5.676, 19.268], [1.06, 1.56, 19.072], [8.217, 2.7, 23.364], [10.027, 4.039, 17.53], [6.467, 3.02, 21.549], [2.914, 9.753, 17.725], [8.218, 7.949, 23.364], [4.716, 7.946, 23.363], [8.215, 4.137, 21.838], [1.452, 8.656, 15.944], [9.777, 5.386, 15.877], [6.551, 0.532, 19.09], [1.07, 6.825, 19.479], [2.966, 3.017, 21.543], [4.714, 2.696, 23.362], [4.721, 3.133, 18.203], [8.211, 0.258, 23.313], [9.954, 0.298, 21.353], [8.539, 2.262, 15.517], [6.279, 9.814, 17.597], [1.219, 2.696, 23.362], [2.962, 0.293, 21.352], [2.985, 0.505, 19.269], [3.141, 7.224, 18.112], [7.982, 4.803, 15.908], [6.681, 5.649, 19.277], [5.904, 7.106, 18.202], [0.655, 4.536, 14.718], [8.271, 4.283, 19.674], [1.217, 9.384, 21.836], [9.965, 8.272, 21.549], [6.462, 0.297, 21.352], [1.213, 0.255, 23.305], [4.716, 4.135, 21.836], [2.963, 5.543, 21.351], [8.474, 1.578, 18.603], [2.961, 4.36, 17.706], [6.466, 6.798, 22.937], [6.46, 5.546, 21.351], [4.684, 8.566, 17.78], [1.219, 4.271, 19.63], [1.295, 9.608, 19.718], [4.717, 0.255, 23.308], [9.416, 7.162, 14.837], [6.467, 8.271, 21.549], [4.792, 1.728, 19.615], [9.954, 5.547, 21.352], [7.921, 3.09, 17.26], [1.412, 3.034, 17.818], [9.966, 3.022, 21.549], [2.966, 1.548, 22.935], [9.901, 0.263, 19.244], [4.716, 5.504, 23.307], [10.109, 9.541, 17.747], [8.356, 6.765, 19.162], [8.14, 9.764, 19.722], [2.762, 0.101, 15.56], [0.653, 7.95, 14.453], [8.11, 8.271, 17.322], [6.466, 4.52, 13.568], [3.683, 2.65, 12.378], [1.19, 2.221, 15.959], [10.105, 3.091, 11.104], [6.994, 0.759, 10.812], [4.702, 5.933, 14.861], [10.337, 6.657, 17.323], [3.129, 5.378, 13.756], [8.808, 6.222, 11.274], [5.54, 2.166, 12.695], [3.18, 1.849, 17.651], [9.478, 0.095, 11.134], [4.51, 8.545, 15.679]]}, "run_times": ["melt and quench of 2 cells with the learned potential PET-MAD, 64 runs (160 atoms): 1,977 to 6,755 s each on 4 vCPUs (AMD EPYC, Intel Xeon).", "r²SCAN relaxation, 128 runs (160 atoms): 87 to 1,146 s each on 16 vCPUs (AMD EPYC, Intel Xeon).", "HSE06 single point, 4 runs (160 atoms): 406 to 487 s each on 16 vCPUs (AMD EPYC)."]}